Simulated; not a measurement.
{"formula": "AgGaAl2", "space_group": "C2/c", "property": "plasma frequency and Fermi velocity", "method": {"name": "r²SCAN", "program": "The DFT code and BoltzTraP2 26.3.1", "known_error": "In our tests on 28 metals, its plasma frequencies missed the measured ones by 13% in the median and were mostly too high, most of all in the magnets Fe and FeSn, at 1.7 and 2.6 times the measured."}, "notes": ["BoltzTraP2 interpolated the bands from 9475 irreducible k-points. The sums over the Fermi surface are at 300 K, without spin–orbit coupling. The plasma frequency is Drude's, unscreened. All electrons are taken to have one mean free path λ, which isn't calculated. Correlations that make electrons heavier are left out."], "caution": "The crystal's structure or ground state is in some doubt; see the notes after the results.", "structure": {"cell": {"a": 9.401, "b": 5.868, "c": 5.143, "beta": 110.56}, "sites": [["Ag", "4e", 0, 0.1326, 0.25], ["Ga", "4e", 0, 0.6298, 0.25], ["Al", "8f", 0.2485, 0.1199, 0.7409]], "relaxed_in": "r²SCAN", "starting_structure": "a calculated one from the Alexandria database"}, "values": {"plasma_frequency_eV": 8.52, "rms_fermi_velocity_1e5_m_per_s": 11.9, "resistivity_times_mean_free_path_1e-16_ohm_m2": 8.46, "lowest_plasma_frequency_eV": 8.18, "highest_plasma_frequency_eV": 8.98, "resistivity_times_mean_free_path_along_best_axis_1e-16_ohm_m2": 7.75, "resistivity_times_mean_free_path_along_worst_axis_1e-16_ohm_m2": 8.89}, "ground_state": {"method": "r²SCAN", "program": "dft", "energy_above_hull_meV_per_atom": 73, "magnetic_order": "none"}, "notes_on_the_results": {"notes": ["The plasma frequency is 8.98 eV at 13° from [10−1], 8.37 along b and 8.18 at 21° from [101], with a root mean square of 8.52. On their own k-mesh, these sums have 0.33 states per eV and atom at the Fermi level.", "The resistivity times λ is 7.75 × 10⁻¹⁶ Ω m² at 12° from [10−1], 8.84 at 22° from [101] and 8.89 along b, with a harmonic mean of 8.46.", "The remaining notes are on the crystal's structure and ground state.", "Another structure of this formula, one from Alexandria in space group R-3m, lies 28 meV per atom below the crystal."]}, "run_times": {"this_property": ["r²SCAN single point with band energies, 15 runs (8 atoms, 392 k-points): from 5 s (bands at 433 k-points) to 47 s (bands at 1,204 k-points) on 16 vCPUs, summing to 4.7 min.", "BoltzTraP2, band interpolation and Boltzmann transport, 3 runs (8 atoms, 6 bands): from 20 s (165 irreducible k-points) to 26 s (1,204 irreducible k-points) on 4 vCPUs (AMD EPYC), summing to 67 s.", "BoltzTraP2, band interpolation and Boltzmann transport, 2 runs (8 atoms, 6 bands): 29 s (3,450 irreducible k-points) and 4.4 min (9,475 irreducible k-points) on 32 vCPUs.", "Together these used 3.9 vCPU-hours."]}}